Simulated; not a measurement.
{"formula": "Mg3Pd4Sn", "space_group": "I4/mmm", "property": "plasma frequency and Fermi velocity", "method": {"name": "r²SCAN", "program": "The DFT code and BoltzTraP2 26.3.1", "known_error": "In our tests on 28 metals, its plasma frequencies missed the measured ones by 13% in the median and were mostly too high, most of all in the magnets Fe and FeSn, at 1.7 and 2.6 times the measured."}, "notes": ["BoltzTraP2 interpolated the bands from 2326 irreducible k-points. The sums over the Fermi surface are at 300 K, without spin–orbit coupling. The plasma frequency is Drude's, unscreened. All electrons are taken to have one mean free path λ, which isn't calculated. Correlations that make electrons heavier are left out."], "values": {"plasma_frequency_eV": 6.81, "rms_fermi_velocity_1e5_m_per_s": 8.94, "resistivity_times_mean_free_path_1e-16_ohm_m2": 9.72, "lowest_plasma_frequency_eV": 6.79, "highest_plasma_frequency_eV": 6.85, "resistivity_times_mean_free_path_along_best_axis_1e-16_ohm_m2": 9.55, "resistivity_times_mean_free_path_along_worst_axis_1e-16_ohm_m2": 10.1}, "structure": {"cell": {"a": 4.507, "c": 12.802}, "sites": [["Mg", "2a", 0, 0, 0], ["Mg", "4e", 0, 0, 0.2489], ["Pd", "8g", 0, 0.5, 0.1251], ["Sn", "2b", 0, 0, 0.5]], "relaxed_in": "r²SCAN", "starting_structure": "a calculated one from the Alexandria database"}, "ground_state": {"method": "r²SCAN", "program": "dft", "energy_above_hull_meV_per_atom": 5, "magnetic_order": "none"}, "notes_on_the_results": {"notes": ["The plasma frequency is 6.79 eV in the ab plane and 6.85 along c, with a root mean square of 6.81. On their own k-mesh, these sums have 0.36 states per eV and atom at the Fermi level.", "The resistivity times λ is 9.55 × 10⁻¹⁶ Ω m² in the ab plane and 10.1 along c, with a harmonic mean of 9.72."]}, "run_times": {"this_property": ["r²SCAN single point with band energies, 2 runs (8 atoms, 400 k-points): 12 s (bands at 65 k-points) and 21 s (bands at 161 k-points) on 4 vCPUs (AMD EPYC).", "r²SCAN single point with band energies, 8 runs (8 atoms, 400 k-points): from 7 s (bands at 338 k-points) to 17 s (bands at 1,163 k-points) on 16 vCPUs (AMD EPYC), summing to 1.8 min.", "BoltzTraP2, band interpolation and Boltzmann transport, 5 runs (8 atoms, 5 bands): from 11 s (161 irreducible k-points) to 59 s (2,326 irreducible k-points) on 4 vCPUs (Intel Xeon), summing to 1.9 min.", "Together these used 38 vCPU-minutes."]}}